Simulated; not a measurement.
{"formula": "Mn2P5O15", "space_group": "P2/c", "property": "electric field gradients and quadrupole couplings", "method": {"name": "r²SCAN+U (U = 1.7 eV on Mn)", "program": "dft", "known_error": "In our tests on 74 crystals, none a known magnet or with a U, 83 quadrupole couplings lay typically 10% from the measured ones, but small ones can be far off, and in four salts with nearly degenerate d orbitals Fe's Mössbauer splittings were mostly 1.6 to 3 times too large."}, "notes": ["The gradients are for atoms at rest. Vzz is the tensor's principal value of largest size. A coupling is the size of eQVzz/h, for the isotope's tabulated quadrupole moment Q (Stone, IAEA, INDC(NDS)-0833, 2021). A site's number counts its element's sites in the structure's order.", "The gradients are those of the magnetic state, whose order, uneven filling of the orbitals or slight distortion can give a site a gradient or an asymmetry that the structure's symmetry forbids. Where it makes a site's atoms differ, the largest is given. An NQR line leaves out the hyperfine field of that order, which would split it.", "The remaining notes are on the crystal's structure and ground state.", "r²SCAN+U can choose the wrong magnetic order, or give one to a crystal that really has none."], "caution": "Some of these results are doubtful; see the notes after them.", "values": {"sites": {"Mn": {"Vzz_1e21_V_per_m2": 1.55, "asymmetry": 0.91, "Vzz_axis": "at 61° to its shortest bond (to O)", "isotope": "55Mn", "quadrupole_coupling_size_MHz": 12.4, "highest_NQR_line_MHz": 3.32}, "P1": {"Vzz_1e21_V_per_m2": -6.8, "asymmetry": 0.73}, "P2": {"Vzz_1e21_V_per_m2": -7.92, "asymmetry": 0.49}, "P3": {"Vzz_1e21_V_per_m2": -5.48, "asymmetry": 0.74}, "O1": {"Vzz_1e21_V_per_m2": 13.7, "asymmetry": 0.39, "isotope": "17O", "quadrupole_coupling_size_MHz": 8.5, "highest_NQR_line_MHz": 2.48}, "O2": {"Vzz_1e21_V_per_m2": 10.4, "asymmetry": 0.2, "isotope": "17O", "quadrupole_coupling_size_MHz": 6.44, "highest_NQR_line_MHz": 1.92}, "O3": {"Vzz_1e21_V_per_m2": 10.8, "asymmetry": 0.16, "isotope": "17O", "quadrupole_coupling_size_MHz": 6.69, "highest_NQR_line_MHz": 2.0}, "O4": {"Vzz_1e21_V_per_m2": 14.3, "asymmetry": 0.24, "isotope": "17O", "quadrupole_coupling_size_MHz": 8.85, "highest_NQR_line_MHz": 2.63}, "O5": {"Vzz_1e21_V_per_m2": 8.97, "asymmetry": 0.74, "isotope": "17O", "quadrupole_coupling_size_MHz": 5.55, "highest_NQR_line_MHz": 1.53}, "O6": {"Vzz_1e21_V_per_m2": 13.3, "asymmetry": 0.52, "isotope": "17O", "quadrupole_coupling_size_MHz": 8.26, "highest_NQR_line_MHz": 2.36}, "O7": {"Vzz_1e21_V_per_m2": 10.3, "asymmetry": 0.15, "isotope": "17O", "quadrupole_coupling_size_MHz": 6.36, "highest_NQR_line_MHz": 1.9}, "O8": {"Vzz_1e21_V_per_m2": 8.8, "asymmetry": 0.3, "isotope": "17O", "quadrupole_coupling_size_MHz": 5.45, "highest_NQR_line_MHz": 1.61}}}, "structure": {"cell": {"a": 5.326, "b": 8.012, "c": 13.317, "beta": 105.34}, "sites": [["Mn", "4g", 0.0862, 0.2141, 0.4721], ["P", "2e", 0, 0.4298, 0.25], ["P", "4g", 0.3441, 0.3279, 0.8907], ["P", "4g", 0.5069, -0.0121, 0.8598], ["O", "2f", 0.5, 0.0897, 0.25], ["O", "4g", 0.0626, 0.3366, 0.1628], ["O", "4g", 0.1464, 0.312, 0.9507], ["O", "4g", 0.2408, 0.4476, 0.7932], ["O", "4g", 0.2122, 0.0217, 0.5835], ["O", "4g", 0.3458, 0.1541, 0.828], ["O", "4g", 0.368, 0.1303, 0.4119], ["O", "4g", 0.3827, 0.3722, 0.5575]], "relaxed_in": "r²SCAN+U (U = 1.7 eV on Mn)", "starting_structure": "a calculated one from the Materials Project"}, "ground_state": {"method": "r²SCAN+U", "program": "dft", "energy_above_hull_meV_per_atom": 32, "magnetic_order": "ferromagnetic", "kind_of_order_is_decided_in_this_method": false}, "notes_on_the_results": {"notes": ["By Löwdin's projections, Mn's d orbitals hold 5.01 electrons, and dxy + dx²−y² − (dxz + dyz)/2 − dz² is +0.06, with z along the axis of Vzz. These counts move charge from anions to cations, so they compare only between sites with like neighbours, and to about 0.03 electron. A positive imbalance makes Vzz more positive, but uneven p orbitals, which aren't counted, often outweigh it.", "At P1, P2, P3, O1, O2, O3, O4, O5, O6, O7 and O8, a coarser mesh of k-points may change the gradient by up to a quarter, or by 0.04 × 10²¹ V/m² where it is small.", "Where the asymmetry is near 1, Vzz's sign and axis say little.", "The remaining notes are on the crystal's structure and ground state.", "The crystal's relaxation moved far from the starting structure.", "The magnetic order is undecided, since the lowest states are too close to rank with confidence.", "The electrons with a U may settle in several states, and this is the lowest that a search found in this cell.", "The ground state's Fermi level lies about 0.3 eV above a gap of about 0.5 eV, with 2 electrons between them for every 44 atoms, and about 0.2 eV below a gap of about 3.8 eV, with 2 holes between them for every 44 atoms. A functional without exact exchange, or a high symmetry, can spread out a carrier that the real crystal traps.", "The crystal comes out as a metal with its U, which suits insulators: a U favours moments, and an order of charges or orbitals that would open a gap can be missed."]}, "run_times": {"this_property": ["r²SCAN+U single point with electric field gradients, 2 runs (44 atoms, spin-polarised): 1.7 min (112 k-points) and 2.7 min (192 k-points) on 16 vCPUs (AMD EPYC).", "r²SCAN+U single point (44 atoms, 168 k-points, spin-polarised): 3.0 min on 16 vCPUs (AMD EPYC).", "Together these used 2.0 vCPU-hours."]}}